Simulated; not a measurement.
{"formula": "Tl4Y3UTe8", "space_group": "R-3m", "property": "refractive index and optical absorption", "method": {"name": "r²SCAN+rVV10 by independent particles, moved to HSE06's gap, without excitons, local fields, phonons or spin–orbit coupling", "program": "dft", "known_error": "We have no test on magnets, and in our tests on 54 other crystals with direct gaps over 1.2 eV, it missed the refractive index measured below the gap by 3% on average."}, "notes": ["Spin–orbit coupling, which is left out, splits a partly filled f shell, and may change the gap and this spectrum markedly.", "The onsets share the error of HSE06's gap. We have no test on such magnets, and in our tests on four magnetic dioxides of actinides HSE06 missed the measured gap by 0.3 eV on average.", "The remaining notes are on the crystal's structure and ground state.", "A partly filled 5f shell has several states in r²SCAN, and a calculation can end in one that is up to 0.1 eV per atom above the lowest, with another gap and another ranking of the magnetic orders.", "The ground state's moments on uranium are the spins alone, without the orbital moments that spin–orbit coupling brings. The real moments on uranium, and their order, may be quite different, or they may vanish.", "With moments on an open 5f shell, the gap in r²SCAN+rVV10 was typically one to two thirds of HSE06's in our tests, both without spin–orbit coupling, which may narrow them.", "With spin–orbit coupling a gap in r²SCAN+rVV10 is usually too narrow, so it needn't be nearer the real one than the gap without.", "r²SCAN+rVV10 can choose the wrong magnetic order, or give one to a crystal that really has none."], "caution": "Some of these results are doubtful; see the notes after them.", "structure": {"cell": {"a": 8.883, "c": 24.3}, "sites": [["Tl", "3a", 0, 0, 0], ["Tl", "9e", 0.5, 0, 0], ["Y", "9d", 0.5, 0, 0.5], ["U", "3b", 0, 0, 0.5], ["Te", "6c", 0, 0, 0.2383], ["Te", "18h", 0.1636, 0.8364, 0.0939]], "relaxed_in": "r²SCAN+rVV10", "starting_structure": "a calculated one from the Alexandria database"}, "values": {"refractive_index_at_long_wavelengths": 2.99, "electronic_permittivity": 8.92, "refractive_index_at_589_nm": 3.19, "refractive_index_at_589_nm_by_polarisation": {"across c": 3.14, "along c": 3.29}, "birefringence_at_long_wavelengths": 0.014, "birefringence_at_589_nm": 0.151, "abbe_number": null, "onset_of_direct_absorption_at_1_per_μm_eV": 1.09, "onset_above_band_gap_eV": 0.0, "onset_of_direct_absorption_at_10_per_μm_eV": 3.07, "direct_absorption_at_589_nm_per_μm": 1.8, "efficiency_of_an_ideal_solar_cell_0.5_μm_thick_by_direct_absorption_percent": 29.0}, "ground_state": {"method": "r²SCAN+rVV10", "program": "dft", "energy_above_hull_meV_per_atom": 3, "magnetic_order": "antiferromagnetic"}, "notes_on_the_results": {"notes": ["Every transition is moved up by 0.47 eV, which makes the least direct gap 1.09 eV, as in HSE06. That is also its band gap. The calculated cell, of 32 atoms, is nearly 8 copies of a smaller one, whose bands it folds together, so the least direct gap here may be an indirect gap of that smaller cell.", "The transition across r²SCAN+rVV10's least direct gap is weak: its Kane energy 2|p|²/m is 0.19 eV, as a mean over polarisations (0.28 across c and 0.01 along c). Several states lie at each end, and the Kane energy is summed over those at one end. The first transition at that point whose mean Kane energy is 1 eV or more lies 1.65 eV higher.", "Some polarisation reaches 1 per μm at 1.09 eV, and at 1.76 eV all of them do, a spread of 0.67 eV. By axis, it is first reached at 1.09 eV across c and 1.76 eV along c.", "Up to 8 eV, the mean ε₂, smoothed by 0.1 eV, has peaks of 1.8 at 1.2 eV, 13 at 3.5 eV and 18 at 4.4 eV.", "Light of 589 nm lies above the direct gap, so the index there is the real part of a complex one, which we haven't tested and which can change fast with the wavelength. The mean index rises by 0.4059 from 656 to 486 nm, for an Abbe number of 5.4, which doesn't count, since the crystal absorbs at or near those wavelengths.", "Sunlight (AM1.5G) offers 44.4 mA/cm² above the band gap of 1.09 eV, of which a film 500 nm thick on a mirror, with no reflection at its front, absorbs 39.6. With only the radiative loss of a perfect absorber with that gap, a film's efficiency would be 29.0%.", "In a magnet one shift for all transitions is crude, and those within an ion's own shell, which colour many such crystals, are missing. With Tl and uranium, spin–orbit coupling could lower the edge by anything from almost nothing to about 1.2 eV, and no value from this spectrum is corrected for that. If p, d or f levels of Tl, uranium and Te form a band edge, spin–orbit coupling mixes them, which can brighten a weak or forbidden transition, though not one that parity forbids, and can shrink the spread between polarisations. r²SCAN+rVV10 misplaces the f levels of uranium, so the transitions from or to them are unreliable.", "The remaining notes are on the crystal's structure and ground state.", "The ground state's band edges weren't searched for again with spin–orbit coupling, so its gap with that may be too wide."]}, "run_times": {"this_property": ["HSE06 single point with band energies, 2 runs (32 atoms, 4 k-points, bands at 2 k-points, spin-polarised): 4.7 to 7.5 min each on 32 vCPUs (AMD EPYC).", "PBEsol+U single point, 2 runs (32 atoms, 4 k-points, spin-polarised): 34 to 57 s each on 4 vCPUs (AMD EPYC).", "PBEsol+U single point, 4 runs (32 atoms, 4 k-points, spin-polarised): 3.1 to 6.8 min each on 16 vCPUs (AMD EPYC), summing to 19 min.", "PBEsol+U search for the lowest filling of the orbitals (32 atoms, 4 k-points, spin-polarised, light settings): 45 s on 4 vCPUs (AMD EPYC).", "PBEsol+U single point, with its SCF unconverged, 8 runs (32 atoms, 4 k-points, spin-polarised): 4.6 to 8.9 min each on 4 vCPUs (AMD EPYC), summing to 51 min.", "r²SCAN+rVV10 single point with independent-particle optics, with its SCF unconverged (32 atoms, 49 k-points, 242 empty bands, spin-polarised): 43 min on 16 vCPUs (Intel Xeon).", "r²SCAN+rVV10 single point with independent-particle optics (32 atoms, 49 k-points, 242 empty bands, k·p interpolation between the k-points, spin-polarised): 31 min on 32 vCPUs (Intel Xeon).", "r²SCAN+rVV10 single point with independent-particle optics (32 atoms, 49 k-points, 1 k-point for the optics, 107 empty bands, spin-polarised): 22 min on 16 vCPUs (Intel Xeon).", "Together these used 49 vCPU-hours."]}}